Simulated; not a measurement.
{"formula": "ZrRuAs", "space_group": "P-62m", "property": "optical response and colour of a metal", "method": {"name": "r²SCAN", "program": "dft", "known_error": "In our tests on 21 metals, its reflectance near 633 nm missed the measured one by 4 percentage points in the median, but by 19 to 28 in copper, TiN and AuAl₂, and in an earlier test by 38 in VN."}, "notes": ["The spectrum is that of independent particles, without local fields or spin–orbit coupling. The free electrons' damping isn't calculated, but taken as 0.1 eV. The transitions between bands are smeared by 0.1 eV, and their lifetimes, which would smooth peaks and dips, are left out.", "A reflectance is a flat surface's at normal incidence, and the colour is that of its mirror reflection in daylight. They and ε are means over polarisations. The film is free-standing and has that mean ε, and the sunlight is AM1.5G. The sphere is far smaller than the wavelength, and a value for a range is a mean over photon energy.", "The lowest plasmon is taken as the first energy at which ε₁ rises through zero with an ε₂ under 2, or under 5 if that zero is sharp. The strongest peak of energy loss can lie far higher. Over 8 eV ε₁ often grazes zero, so the plasmon can be many eV wide, and another zero could have counted. Its energy hasn't been tested against measurement."], "caution": "The crystal's structure or ground state is in some doubt; see the notes after the results.", "structure": {"cell": {"a": 6.59, "c": 3.926}, "sites": [["Zr", "3f", 0.4182, 0, 0], ["Ru", "3g", 0.7559, 0, 0.5], ["As", "1a", 0, 0, 0], ["As", "2d", "1/3", "2/3", 0.5]], "relaxed_in": "r²SCAN", "starting_structure": "a calculated one from the Materials Project"}, "values": {"unscreened_plasma_energy_of_free_electrons_eV": 2.81, "least_unscreened_plasma_energy_over_polarisations_eV": 1.94, "polarisation_of_plasmon_and_onset": "along c", "lowest_plasmon_eV": 21.04, "interband_onset_eV": null, "reflectance_percent": {"450 nm": 51, "550 nm": 51, "633 nm": 53, "650 nm": 53}, "permittivity_at_633_nm": {"ε1": 12, "ε2": 24}, "interband_ε2": {"0.5 eV": 36, "0.75 eV": 33, "1 eV": 29, "1.25 eV": 26, "1.5 eV": 22, "2 eV": 24, "3 eV": 19, "5 eV": 8.8}, "colour_CIELAB": {"L*": 77, "a*": 1, "b*": 0, "C*": 1}, "sunlight_absorbed_by_an_opaque_piece_percent": 47, "daylight_through_a_10_nm_film_percent": 19, "width_of_hyperbolic_range_eV": 0.0, "absorption_of_a_small_sphere_in_water_um2_per_um3": {"400 to 700 nm": 11, "700 to 1350 nm": 4.1}, "mean_interband_ε2_from_800_to_2500_nm": 30}, "ground_state": {"method": "r²SCAN", "program": "dft", "energy_above_hull_meV_per_atom": 7, "magnetic_order": "none"}, "notes_on_the_results": {"notes": ["The free electrons' plasma energy is 2.81 eV (1.9 across c and 4.0 along c). The plasmon is given for light polarised along c, where the crystal conducts best. That polarisation's ε₁ first rises through zero at 0.83 eV, but with an ε₂ of 26 that is too damped to count as a plasmon. The lowest zero that is sharp, or has little loss, is the plasmon at 21.04 eV.", "For light polarised along c, the ε₂ of the transitions between bands is already over 1 at 0.3 eV, the lowest energy that is looked at, so no onset is given. A clear window, in which it stays under 1 just above the plasmon, is looked for only where the plasmon lies under 5 eV.", "The absorption of a small sphere of it in water has no strong, clear peak between 0.5 and 5 eV, but rises to 49 μm² per μm³ by 5 eV. The sphere's plasmon needs ε₁ near −3.5 and a small ε₂.", "From 3.46 eV to 4.95 eV, ε₁ is negative for one polarisation and positive for another, and that is the widest of several such stretches. But to count as hyperbolic it has to be larger in size than ε₂ in both, and no such range is 0.05 eV wide. Within that stretch it comes nearest at 4.08 eV, where ε is −3.1 + 13i across c and 3.0 + 12i along c.", "The remaining notes are on the crystal's structure and ground state.", "The crystal lies 7 meV per atom above another structure of this formula, one built by analogy with a form of ZrRuP, in space group Pnma."]}, "run_times": {"this_property": ["r²SCAN single point with independent-particle optics (9 atoms, 539 k-points, 75 empty bands): 39 min on 4 vCPUs (AMD EPYC)."]}}